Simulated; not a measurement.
{"formula": "PrCuAl3", "space_group": "I4mm", "property": "electric field gradients and quadrupole couplings", "method": {"name": "r²SCAN", "program": "our DFT code", "known_error": "In our tests on 74 crystals, 83 quadrupole couplings of various elements lay typically 10% from the measured ones, and within 25% four times in five, though small ones can be far off."}, "notes": ["The gradients are for atoms at rest. Vzz is the tensor's principal value of largest size. A coupling is the size of eQVzz/h, for the isotope's tabulated quadrupole moment Q (Stone, IAEA, INDC(NDS)-0833, 2021). A site's number counts its element's sites in the structure's order.", "In our tests on five metals of lanthanides with 4f in the core, each relaxed in both codes, our DFT code's and VASP's gradients at atoms other than the lanthanide and Pt differed by up to a quarter, and small ones and their asymmetries by more.", "Any hyperfine field from the 4f moments of Pr is left out.", "The remaining notes are on the crystal's structure and ground state.", "Pr is calculated as trivalent, with its 4f electrons held in the core, so their moment and levels are left out. Its PAW file is pslibrary's, regenerated with an added f projector that was set by agreement with VASP."], "caution": "Some of these results are doubtful; see the notes after them.", "structure": {"cell": {"a": 4.244, "c": 10.603}, "sites": [["Pr", "2a", 0, 0, 0], ["Cu", "2a", 0, 0, 0.3665], ["Al", "2a", 0, 0, 0.5926], ["Al", "4b", 0, 0.5, 0.2507]], "relaxed_in": "r²SCAN", "starting_structure": "a calculated one from the Materials Project"}, "values": {"sites": {"Pr": {"Vzz_1e21_V_per_m2": null}, "Cu": {"Vzz_1e21_V_per_m2": 0.8, "asymmetry": 0.0, "Vzz_axis": "along c (towards a neighbouring Al)", "isotope": "63Cu", "quadrupole_coupling_size_MHz": 4.25, "highest_NQR_line_MHz": 2.13}, "Al1": {"Vzz_1e21_V_per_m2": -0.31, "asymmetry": 0.0, "isotope": "27Al", "quadrupole_coupling_size_MHz": 1.11, "highest_NQR_line_MHz": 0.332}, "Al2": {"Vzz_1e21_V_per_m2": 1.7, "asymmetry": 0.62, "isotope": "27Al", "quadrupole_coupling_size_MHz": 6.03, "highest_NQR_line_MHz": 1.7}}}, "ground_state": {"method": "r²SCAN", "program": "our DFT code", "energy_above_hull_meV_per_atom": 0, "magnetic_order_without_4f_moments": "none"}, "notes_on_the_results": {"notes": ["In 10²¹ V/m², Vzz comes out as +5.95 (asymmetry 0.00) at Pr. That isn't given as a value, since the 4f electrons are frozen as a round shell, which leaves out their own gradient.", "At Cu, a coarser mesh of k-points changes the gradient by 5%.", "By Löwdin's projections, Cu's d orbitals hold 9.70 electrons, and dxy + dx²−y² − (dxz + dyz)/2 − dz² is +0.01, with z along the axis of Vzz. These counts move charge from anions to cations, so they compare only between sites with like neighbours, and to about 0.03 electron. A positive imbalance makes Vzz more positive, but uneven p orbitals, which aren't counted, often outweigh it.", "At Al1 and Al2, a coarser mesh of k-points may change the gradient by up to a quarter, or by 0.04 × 10²¹ V/m² where it is small."]}, "run_times": {"this_property": ["Our DFT code, r²SCAN single point with electric field gradients, 2 runs (5 atoms): 21 s (1,944 k-points) and 39 s (4,000 k-points) on 4 vCPUs (AMD EPYC).", "Our DFT code, r²SCAN single point (5 atoms, 864 k-points): 17 s on 4 vCPUs (AMD EPYC).", "Together these used 5.1 vCPU-minutes."]}}